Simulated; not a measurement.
{"formula": "LaRe2Si2", "space_group": "Imma", "property": "orbital make-up of the electronic states", "method": {"name": "r²SCAN, with Löwdin's projections of the states", "program": "our DFT code", "known_error": "In our tests on 61 crystals, our DFT code and VASP agreed within 0.05 eV on a centre and 1 point on a share nine times in ten, but another choice of orbitals often changes a share by 10 to 60% of itself, and typically moves a centre by 0.1 eV, or by 0.3 for an early metal's d and 0.7 for a metal's p."}, "notes": ["Our DFT code projects the states on free atoms' orbitals, made orthogonal by Löwdin's method, and our own script averages over energy, so counts and shares are approximate.", "A shell's centre is the mean energy of the middle 80% of its filled states, over all its element's atoms, and its marks are the means around their 10% and 90% points. Its count includes its share of the bonds, so a formally empty shell has one too.", "Energies are from the Fermi level, and states are counted down to −12 eV, or −17 for La 5d and Si 3p. A shell may have gaps between its marks, so its centre is a mean and needn't be a level. Weight in a distant band can pull a mark far out, and the centre too.", "Densities of states are of both spins, and are converged to about 5%, except beside narrow peaks and in dips. Those at the Fermi level are averaged over about 0.1 eV, so beside a steep edge they take in its tail.", "The rest of the states lies in shells that aren't named, such as most elements' outer s, or in no orbital, as between the atoms. Most metals' empty p shells aren't projected on, so their neighbours' counts and shares take in part of that weight.", "The d shell of La is wide enough to take in part of the neighbours' states, so its weight in the filled states and at the Fermi level can be too high.", "The f shell of La is empty in the free atom, so its count is mixed in from other states, and its weight in the filled states and at the Fermi level depends much on the projection.", "These states are calculated without spin–orbit coupling, which would split Re 5d."], "values": {"filled_shells": {"La 5d": {"electrons_per_atom": 2.3, "centre_eV": -2.63, "lower_mark_eV": -8.0, "upper_mark_eV": -0.7}, "La 4f": {"electrons_per_atom": 0.2, "centre_eV": -1.82, "lower_mark_eV": -5.5, "upper_mark_eV": -0.3}, "Re 5d": {"electrons_per_atom": 5.9, "centre_eV": -2.99, "lower_mark_eV": -5.6, "upper_mark_eV": -0.9}, "Si 3p": {"electrons_per_atom": 2.9, "centre_eV": -3.63, "lower_mark_eV": -8.1, "upper_mark_eV": -1.2}}, "states_at_the_fermi_level_per_eV_per_atom": 0.31, "mean_states_per_eV_per_atom_in_ranges_from_the_fermi_level": {"−1.5 to 0 eV": 0.68, "−0.3 to 0 eV": 0.33, "0 to 0.3 eV": 0.35, "0 to 1.5 eV": 0.39}, "shares_at_the_fermi_level_percent": {"Re 5d": 58, "La 5d": 16, "Si 3p": 12, "La 4f": 4, "the rest": 10}, "states_at_the_fermi_level_per_eV_per_atom_of_its_element": {"La 5d": 0.24, "La 4f": 0.057, "Re 5d": 0.45, "Si 3p": 0.097}}, "structure": {"cell": {"a": 4.154, "b": 4.247, "c": 21.01}, "sites": [["La", "4e", 0, 0.25, 0.1623], ["Re", "4e", 0, 0.25, 0.4621], ["Re", "4e", 0, 0.25, 0.9649], ["Si", "4e", 0, 0.25, 0.6026], ["Si", "4e", 0, 0.25, 0.7215]], "relaxed_in": "r²SCAN", "starting_structure": "a measured one from the Crystallography Open Database"}, "ground_state": {"method": "r²SCAN", "program": "our DFT code", "energy_above_hull_meV_per_atom": 0, "magnetic_order": "none"}, "notes_on_the_results": {"notes": ["Within 1.5 eV of the Fermi level the density of states, per eV and atom and averaged over about 0.1 eV, is highest (1.20) at −1.40 eV. Within 1.5 eV of the Fermi level it is lowest (0.26) at +0.65 eV."]}, "run_times": {"this_property": ["Our DFT code, r²SCAN single point with density of states (10 atoms, 9×9×9 k-mesh, 16×16×16 k-mesh for the density of states): 42 s on 16 vCPUs (AMD EPYC)."]}}